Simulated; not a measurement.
{"formula": "ZrBrCl2", "space_group": "Amm2", "property": "band gap", "method": {"name": "HSE06, without phonons or spin–orbit coupling, but for the values that name the coupling", "program": "dft", "known_error": "In our tests on 27 semiconductors to which it gave under 1 eV, HSE06 missed the measured gap by 0.2 eV on average."}, "notes": ["HSE06's band edges were sought on its k-mesh, at points where the ground state's bands lie at or near their edges, and where its own levels pointed to a narrower gap. So a place that symmetry doesn't fix is usually taken from those bands, and is only rough.", "Coordinates of k are in the reciprocal axes of the conventional cell."], "structure": {"cell": {"a": 6.107, "b": 11.449, "c": 6.439}, "sites": [["Zr", "4c", 0.242, 0, 0], ["Br", "4d", 0, 0.1685, 0.1715], ["Cl", "2a", 0, 0, 0.6805], ["Cl", "2b", 0.5, 0, 0.3137], ["Cl", "4e", 0.5, 0.1521, 0.8381]], "relaxed_in": "r²SCAN+rVV10", "starting_structure": "a calculated one from the Open Quantum Materials Database"}, "values": {"band_gap_eV": 0.96, "gap_type": "indirect, but nearly direct", "valence_top_at": "near k = (0.5, 0.46, 0.1)", "conduction_bottom_at": "zone-boundary point k = (0, 1, 0)", "least_direct_gap_eV": 0.99, "least_direct_gap_at": "zone-boundary point k = (0.5, 0, 0)", "band_gap_with_spin_orbit_eV": 0.95}, "ground_state": {"method": "r²SCAN+rVV10", "program": "dft", "energy_above_hull_meV_per_atom": 12, "band_gap_eV": 0.35, "magnetic_order": "none"}, "notes_on_the_results": {"notes": ["The gap with spin–orbit coupling is HSE06's, less the 0.01 eV that the coupling takes from the gap in r²SCAN on this structure."]}, "run_times": {"this_property": ["HSE06 single point with band energies (8 atoms, 90 k-points, bands at 6 k-points): 22 s on 16 vCPUs (Intel Xeon).", "r²SCAN single point, 2 runs (8 atoms): 12 s (48 k-points) and 21 s (180 k-points) on 4 vCPUs (Intel Xeon).", "r²SCAN single point with band energies (8 atoms, 5×5×5 k-mesh, bands at 123 k-points): 6 s on 16 vCPUs (AMD EPYC).", "r²SCAN single point with band energies (8 atoms, 5×5×5 k-mesh, bands at 43 k-points): 27 s on 4 vCPUs (Intel Xeon).", "r²SCAN+SOC single point with band energies (8 atoms, 72 k-points, with a search for the band edges over many further k-points): 18 s on 16 vCPUs (AMD EPYC).", "Together these used 16 vCPU-minutes.", "Of these, the runs added for a study of the band edges with spin–orbit coupling (methods run: r²SCAN, r²SCAN+SOC) used 10 vCPU-minutes.", "A calculation may also rest on runs that weren't added for it."]}}